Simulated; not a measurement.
{"formula": "Ba2Co(PO4)2", "space_group": "P2_1/c", "property": "effective masses", "method": {"name": "r²SCAN+U without spin–orbit coupling or phonons, as the bare bands' conductivity masses, averaged over each edge's carriers at 300 K", "program": "The DFT code and BoltzTraP2 26.3.1"}, "notes": ["A carrier's mass is the harmonic mean over directions.", "The distance to the next band is the least at one k-point, among the states within 0.1 eV of the edge.", "The moments are held in their order, which a real crystal may have lost at 300 K. Another order, even of nearly the same energy, can halve or double a heavy mass.", "Values are capped at 50 mₑ. A heavier mass is only rough, and the interpolation's noise can make it far too light.", "These masses can depend strongly on the U, and with the same U two codes differed by a quarter in one of our tests. Real carriers in such a crystal may hop as small polarons, which are left out.", "The remaining notes are on the crystal's structure and ground state.", "In our tests on oxides, the gap in r²SCAN with a U missed measured ones by 0.5 eV on average, and was about as often too wide as too narrow.", "r²SCAN+U can choose the wrong magnetic order, or give one to a crystal that really has none."], "caution": "Some of these results are doubtful; see the notes after them.", "values": {"electron_mass_mₑ": "over 50", "electron_masses_by_direction_mₑ": {"at 15° from [10−1]": "over 50", "along b": "over 50", "at 31° from the normal to the bc plane": "over 50"}, "electron_density_of_states_mass_mₑ": 21, "effective_density_of_conduction_states_at_300_K_per_cm3": 2.5e+21, "distance_to_the_next_conduction_band_of_its_spin_eV": 0.0, "hole_mass_mₑ": "over 50", "hole_masses_by_direction_mₑ": {"normal to the bc plane": 41, "along c": "over 50", "along b": "over 50"}, "hole_density_of_states_mass_mₑ": 15, "effective_density_of_valence_states_at_300_K_per_cm3": 1.5e+21, "distance_to_the_next_valence_band_of_its_spin_eV": 0.0}, "structure": {"cell": {"a": 5.304, "b": 8.902, "c": 16.972, "beta": 107.28}, "sites": [["Ba", "4e", 0.0254, 0.1559, 0.2697], ["Ba", "4e", 0.1877, 0.7024, 0.9808], ["Co", "4e", 0.4062, 0.0139, 0.1354], ["P", "4e", 0.1861, 0.0918, 0.9229], ["P", "4e", 0.4187, 0.1106, 0.666], ["O", "4e", 0.1028, 0.6373, 0.6242], ["O", "4e", 0.2229, 0.0963, 0.0151], ["O", "4e", 0.2405, 0.5643, 0.391], ["O", "4e", 0.2452, 0.0307, 0.5879], ["O", "4e", 0.2896, 0.6133, 0.8332], ["O", "4e", 0.3122, 0.2275, 0.1688], ["O", "4e", 0.375, 0.202, 0.8987], ["O", "4e", 0.3913, 0.0266, 0.743]], "relaxed_in": "r²SCAN+U (U = 2.3 eV on Co)", "starting_structure": "a measured one from the Crystallography Open Database"}, "ground_state": {"method": "r²SCAN+U", "program": "dft", "energy_above_hull_meV_per_atom": 11, "magnetic_order": "antiferromagnetic"}, "notes_on_the_results": {"notes": ["Electrons: 82 mₑ at 15° from [10−1], 270 along b and 890 at 31° from the normal to the bc plane, with a harmonic mean of 180. Their density-of-states mass, with all bands and valleys, is 21.2 mₑ. At the edge's own wavevector, the next band of its spin lies 0.02 eV higher. Among the states within 0.1 eV of the edge, that vertical distance falls to zero.", "Holes: 40.8 mₑ normal to the bc plane, 56 along c and 77 along b, with a harmonic mean of 54. Their density-of-states mass, with all bands and valleys, is 15.0 mₑ. At the edge's own wavevector, the next band of its spin lies 0.05 eV lower. Among the states within 0.1 eV of the edge, that vertical distance falls to zero.", "The magnetic cell is twice as large as the crystal's primitive cell. That folds the bands, so the next band can be the same one, brought from another wavevector.", "The interpolation failed our checks on a uniform k-mesh of 36 points, so these masses are from one of 270, with any finer points near the band edges.", "A check of the slopes at some points suggests that the interpolation makes the electrons about 11% too heavy."], "on_the_method": {"known_error": "We have no test on magnets or on bands as narrow as its electrons' and holes', whose masses depend strongly on the functional and the U, and whose real carriers often hop as small polarons."}}, "run_times": {"this_property": ["r²SCAN+U single point with band energies, 31 runs (104 atoms, 32 k-points, spin-polarised): from 95 s (bands at 1 k-point) to 11 min (bands at 108 k-points) on 16 vCPUs (AMD EPYC), summing to 3.5 h.", "BoltzTraP2, band interpolation and Boltzmann transport, 2 runs (104 atoms, 38 bands): 4 s (27 irreducible k-points) and 5 s (136 irreducible k-points) on 4 vCPUs (AMD EPYC).", "BoltzTraP2, band interpolation and Boltzmann transport (104 atoms, 38 bands, 575 irreducible k-points): 63 s on 32 vCPUs (Intel Xeon).", "Together these used 57 vCPU-hours."]}}